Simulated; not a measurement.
{"step": "MoCp2Cl2* → MoCpCl2* + (Cp)*", "covered_by": "H*, 20 in the cell, or 11.4 a nm²", "abbreviations": {"Cp": "cyclopentadienyl, C5H5"}, "face": "Mo(110)", "about": "Part of a network of reactions for the thermal atomic layer deposition of Mo on itself. The slab was cut from the crystal at rev-vdW-DF2's lattice (a = 3.149 Å), and is 6.7 Å thick, with its lowest 50% of atoms held. In rev-vdW-DF2's tests of this slab with Cl, CO and an adatom, a finer k-mesh than the energies' moved an energy of adsorption by up to 0.03 eV (1.5%), a wider cell (where the site was the same) by 0.02 eV (0.8%), and more held layers by 0.02 eV (0.9%), where the percentages are of those energies' mean size. ", "method": "Plane-wave PAW DFT in our DFT code. rev-vdW-DF2 made the structures and vibrations, from starts that learned potentials proposed, and r²SCAN+rVV10, optB88-vdW and RPBE are single points on those structures. optB88-vdW is close kin to rev-vdW-DF2, so their agreement shows little. RPBE has no dispersion, so it binds large fragments too weakly, to the slab and to each other. A star marks what is adsorbed. Energies are electronic, with no zero-point energy unless they say so. PET-MAD ran with D3 dispersion. The slab is Mo100, with its lowest 50 atoms held, in a cell of 1.75 nm² by 27.5 Å, with a dipole correction. Its k-mesh is 2×2 shifted for structures and 3×3 for energies, which are extrapolated from a Gaussian smearing of 0.2 eV. Each energy had a search for lower electronic states. rev-vdW-DF2's also tested for a magnet, and the other methods have spin only where it found one. In a bond or a structure the slab's atoms are marked (s) and the layer's (l), and z is from the slab's highest atom under the layer alone. Atoms count as bonded within 1.22 times the sum of their covalent radii plus 0.1 Å, and hollows of different stacking aren't told apart. Wavenumbers are with the slab held still, so by the reduced mass the stretch of a bond to one of its atoms is too low, by up to about half where that atom is much the lighter. The layer is held still too, so the stretch of a heavy atom's bond to one of its light atoms can be several times too low. The layer's copies are spectators, and whatever the equation names is added to them. Every structure has that same count, which stay whole on the slab but are arranged anew, and its energy is taken against the layer alone, as its own search arranged it, which needn't be the lowest way. What is added can squeeze the spectators into the rest of a small cell, which can cost more than on a wide face at this coverage. Only a metal atom that is added, bare or in a complex, may bond to spectators, and not if one of its ligands is their like. Any other bond to one counts as another species, and so as another step. Whether such a layer would form, or last at a process's temperature, isn't tested here. Each reactant and product is at its lowest found, in a cell of its own with the whole layer. But MoCp2Cl2* was sought by landing the free molecule, so a lower form may lie behind a barrier. A path may pass through such a form, and the values still count from the given one.", "the_layer_alone_in_rev-vdW-DF2": {"copies_by_their_bonds": {"H to 3 Mo": 20}}, "search": "The learned potential PET-MAD began 32 scans, and refined the lowest. DFT tried 2 of its lowest paths, and a lower one may exist. Moves between sites, of the spectators too, are taken to be faster than the step.", "known_errors": ["Against 15 barriers of small molecules on Ru, Rh, Ir and NiAl, derived from measurements (three are those of functionals that match molecular beams, one of them RPBE), the mean absolute error was 0.41 eV (46% of the mean size) in rev-vdW-DF2, 0.50 (55%) in r²SCAN+rVV10, 0.35 (39%) in optB88-vdW and 0.16 (18%) in RPBE. On average rev-vdW-DF2 put the 7 from the gas 0.56 eV (77%) too low, the 5 splittings on the surface 0.29 eV (31%) too low and the 3 recombinations 0.28 eV (22%) too high. In rev-vdW-DF2, 29 differences between them of over 0.2 eV (0.87 on average) were 58% off, and 86% had the right sign. So rev-vdW-DF2 missed our pass mark (0.2 eV and 25%, with differences under 50% off and 85% right in sign). RPBE met it. Trends between faces are barely tested. No measured case had a halogen, a precursor or a large ligand, or was on Mo or a silicide.", "In all 26 whole reactions that were checked against tabulated enthalpies (of metal halides, carbonyls and RuO₄), all four methods put the way from the gaseous precursor to the film too far uphill, by a mean 1.6 to 1.9 eV a molecule (47% to 57% of the mean size). Their spread doesn't show this error, and how it's shared among the steps is unknown.", "That check is of clean faces. Among spectators only two values were checked, water's binding among O on Ru and CO's barrier to burning among O on Rh (with 0.44 of a layer, against the measured 0.5), and the mean absolute error was 0.18 eV (20% of the mean size) in rev-vdW-DF2, 0.33 (37%) in r²SCAN+rVV10, 0.18 (21%) in optB88-vdW and 0.27 (30%) in RPBE. These are too few for a pass.", "A lower arrangement may exist. A fragment that is no step's reactant has seldom had such a start.", "Of 161 random states and tops on covered faces, a search twice as long from another seed found one lower by over 0.1 eV for 29 (18%), by 1.12 eV at most, and only a higher one for 25. It found one for 1 of the 2 that had none.", "In 14 random cases with no spin in the narrower cells, VASP's r²SCAN+rVV10 gave the saddles' heights over their two ends within 0.008 eV of this program's on average (1.0% of their mean size), and 0.04 eV at worst."], "outcome": "The top is a saddle that was converged on DFT's forces, with a negative curvature along its mode. DFT relaxations from its two sides gave the structures before and after it. Those could stop at 0.05 eV/Å, so either may be a shelf and no true minimum. It's the highest point of a path of several stages, not all of which DFT followed. The reactants are still whole on both sides of this saddle, so it only changes how they're bound. A further search went on from there towards the products, and its top lies 1.53 eV lower in rev-vdW-DF2.", "top_above_the_reactants_eV": {"covered": {"rev-vdW-DF2": 1.31, "r²SCAN+rVV10": 1.38, "optB88-vdW": 1.32, "RPBE": 1.66, "range": "0.35 eV, 25% of their mean size (0.07 eV without RPBE)"}}, "top_above_the_free_molecule_eV": {"covered": {"rev-vdW-DF2": -1.01, "r²SCAN+rVV10": -1.15, "optB88-vdW": -1.06, "RPBE": 1.04, "range": "2.19 eV, 206% of their mean size (0.14 eV without RPBE)", "signs": "differ, but only by RPBE's"}}, "rates": {"about": "By transition-state theory, at kT/h over the highest in free energy of the top and the two sides, with no tunnelling, diffusion or count of equivalent paths. Where two fragments meet, a constant is per site, and is to be multiplied by both coverages. The adsorbate's atoms vibrate harmonically on a rigid slab, with imaginary modes and those under 50 cm⁻¹ raised to that, which understates the entropy of what is loosely bound. They leave out the layer's own vibrations and the entropy of its arrangements. The products apart have no energy here, so no rise to them is counted.", "°C": [200, 300, 400], "forward": {"rev-vdW-DF2_zero_point_change_to_the_top_eV": -0.05, "rev-vdW-DF2_prefactor_over_the_top_at_300_°C_per_s": "1.8e+12", "log10_rate_constant_per_s": {"rev-vdW-DF2": [-1.2, 1.2, 2.8], "r²SCAN+rVV10": [-2.0, 0.5, 2.3], "optB88-vdW": [-1.3, 1.1, 2.8], "RPBE": [-5.0, -1.9, 0.2], "range": [3.8, 3.1, 2.6], "range_without_RPBE": [0.8, 0.7, 0.5]}}, "from_the_gas": {"about": "Of an ideal gas that is trapped at every collision, and then either leaves or takes this step, on 15 sites a nm². It assumes a free way to where the path begins, which may be a ready hole in the layer, so the real chance may be orders of magnitude lower.", "collisions_per_site_and_s_at_10_Pa": [4700.0, 4300.0, 3900.0], "log10_chance_per_collision_if_the_way_in_is_free": {"rev-vdW-DF2": [0.0, 0.0, 0.0], "r²SCAN+rVV10": [0.0, 0.0, 0.0], "optB88-vdW": [0.0, 0.0, 0.0], "RPBE": [-16.2, -14.2, -12.8], "range": [16.2, 14.2, 12.8], "range_without_RPBE": [0.0, 0.0, 0.0]}}}, "in_rev-vdW-DF2": {"apart": {"MoCp2Cl2*": "Cl to 2 Mo (×2)"}, "along_the_path": {"before": {"eV_against_the_top_on_the_structures_mesh": -1.23, "parting_Mo1–C18_Å": 2.31, "bonded": "Cl to 2 Mo (×2)"}, "top": {"eV_against_the_top_on_the_structures_mesh": 0.0, "parting_Mo1–C18_Å": 2.31, "bonded": "Mo to 1 Mo; Cl to 2 Mo; Cl to 3 Mo"}, "after": {"eV_against_the_top_on_the_structures_mesh": -1.06, "parting_Mo1–C18_Å": 2.33, "bonded": "Mo to 3 Mo; Cl to 2 Mo (×2)"}}, "at_the_top": {"bonds_to_the_slab_Å": {"Mo1–Mo(s)": [3.24], "Cl22–Mo(s)": [2.45, 2.64], "Cl23–Mo(s)": [2.48, 2.57, 2.74]}, "own_bonds_Å": {"C2–C4": 1.38, "Mo1–C6": 2.45, "C4–C6": 1.45, "Mo1–C8": 2.28, "C6–C8": 1.44, "C2–C10": 1.44, "C8–C10": 1.42, "Mo1–C12": 2.34, "Mo1–C14": 2.38, "C12–C14": 1.42, "Mo1–C16": 2.33, "C14–C16": 1.42, "Mo1–C18": 2.31, "C16–C18": 1.43, "Mo1–C20": 2.33, "C12–C20": 1.42, "C18–C20": 1.42, "Mo1–Cl22": 2.46, "Mo1–Cl23": 2.52}, "bader_charge_e": -0.61, "bader_charges_e": {"Mo1": 1.17, "C2": -0.04, "C4": -0.04, "C6": -0.15, "C8": -0.2, "C10": -0.08, "C12": -0.12, "C14": -0.13, "C16": -0.12, "C18": -0.12, "C20": -0.1, "Cl22": -0.6, "Cl23": -0.63}, "work_function_eV": {"the_layer_alone": 4.84, "with_it": 3.94}, "wavenumbers_cm-1": "132i 43 53 69 71 85 92 103 137 153 158 181 185 200 245 248 259 288 310 329 355 552 565 574 578 719 747 783 790 796 807 812 813 831 837 850 883 904 907 972 983 1000 1028 1032 1035 1050 1054 1112 1115 1235 1246 1326 1335 1354 1356 1378 1400 1413 1472 3051 3059 3104 3111 3117 3125 3127 3134 3154 3169", "to_the_nearest_spectators_Å": ["H15–H(l) 2.16", "H15–H(l) 2.17", "H9–H(l) 2.28"], "structure_Å": "Mo1 0.00 0.00 3.14; C2 2.23 -0.72 5.53; H3 2.84 -0.15 6.22; C4 1.07 -1.40 5.82; H5 0.59 -1.47 6.80; C6 0.51 -1.91 4.58; H7 -0.28 -2.66 4.53; C8 1.48 -1.68 3.54; H9 1.59 -2.27 2.63; C10 2.46 -0.83 4.11; H11 3.32 -0.43 3.58; C12 -2.11 0.60 3.96; H13 -3.00 0.02 3.74; C14 -1.64 1.72 3.22; H15 -2.19 2.22 2.41; C16 -0.44 2.18 3.83; H17 0.16 3.02 3.49; C18 -0.19 1.37 4.98; H19 0.64 1.49 5.68; C20 -1.24 0.42 5.07; H21 -1.36 -0.33 5.85; Cl22 -1.25 -1.86 2.12; Cl23 1.82 1.27 1.95; Mo(s) -1.08 -0.46 0.12; Mo(s) -0.20 -3.03 -0.01; Mo(s) 1.60 -0.42 0.02; Mo(s) 0.69 2.16 -0.06; Mo(s) 3.49 2.12 -0.05; H(l) -1.65 3.79 1.05; H(l) -3.47 1.16 1.03; H(l) 2.92 -1.36 1.02"}}, "notes": ["MoCp2Cl2* is bound differently on the clean face (Mo to 1 Mo; C to 2 Mo (×2); C to 1 Mo (×3); H to 1 Mo; Cl to 2 Mo; Cl to 1 Mo), so the two faces' values are of unlike states.", "The clean face's top is no saddle.", "The two faces' tops are bound in unlike ways, so their difference includes a change of path."], "doubts": ["The barrier to getting through the layer from the gas has no estimate here, and may be what limits this step.", "Some of these results are doubtful; see the notes after them."], "notes_on_the_results": {"doubts": ["In rev-vdW-DF2 1 of 6 starts of MoCp2Cl2* didn't stay as they were. The lowest of those became MoH(cyclo[CCHCHCHCH])CpCl2*, 0.47 eV below the given state, which may be short-lived.", "In rev-vdW-DF2 1 of 5 starts of MoCp2Cl2* on the clean face didn't stay as they were. The lowest of those became Mo(cyclo[CCHCHCHCH])CpCl* + Cl* + H*, 3.15 eV below the given state, which may be short-lived.", "On PET-MAD 28 of 64 starts of MoCp2Cl2* on the clean face broke up, so it may split as it lands. Its state is only the lowest that stayed whole."]}, "run_times": ["a search for a fragment's layers with the learned potential PET-MAD (142 atoms): 2,122 s on 16 vCPUs (AMD EPYC).", "anneals by molecular dynamics, and relaxations with a learned potential, and not DFT (120 atoms): 104 s on one shared H100.", "relaxations with a learned potential, and not DFT (120 atoms): 1 s on one shared H100.", "rev-vdW-DF2 relaxation of a slab in our DFT code, 4 runs (120 atoms): 72 to 83 s each on 16 vCPUs (AMD EPYC).", "rev-vdW-DF2 single point on a slab in our DFT code, with a search for lower electronic states, 3 runs (120 atoms): 57 to 734 s each on 16 vCPUs (AMD EPYC).", "a search for a fragment's poses with the learned potential PET-MAD (123 atoms): 696 s on 16 vCPUs (AMD EPYC).", "a search for a step's saddles with the learned potential PET-MAD, 3 runs (123 to 143 atoms): 2,767 to 6,213 s each on 16 vCPUs (AMD EPYC, Intel Xeon).", "a search for a fragment's poses among spectators with the learned potential PET-MAD (143 atoms): 732 s on 16 vCPUs (Intel Xeon).", "rev-vdW-DF2 search for a saddle and its ends in our DFT code, with the learned potential PET-MAD choosing the steps, 2 runs (143 atoms): 6,904 to 7,736 s each on 16 vCPUs (AMD EPYC, Intel Xeon).", "r²SCAN+rVV10 single point on a slab in our DFT code, with a search for lower electronic states, 2 runs (120 to 143 atoms): 262 to 397 s each on 16 vCPUs (AMD EPYC).", "optB88-vdW single point on a slab in our DFT code, with a search for lower electronic states, 2 runs (120 to 143 atoms): 132 to 221 s each on 16 vCPUs (AMD EPYC, Intel Xeon).", "RPBE single point on a slab in our DFT code, with a search for lower electronic states, 2 runs (120 to 143 atoms): 77 to 158 s each on 16 vCPUs (AMD EPYC, Intel Xeon).", "rev-vdW-DF2 single point on a slab in our DFT code, with a search for lower electronic states (143 atoms): 293 s on 32 vCPUs (AMD EPYC).", "a run of our DFT code that needed more memory, 4 runs (143 atoms): 1,355 to 4,848 s each on 16 vCPUs (Intel Xeon).", "rev-vdW-DF2 force constants of an adsorbate by finite differences in our DFT code, 4 runs (143 atoms): 1,786 to 2,684 s each on 32 vCPUs (Intel Xeon)."]}